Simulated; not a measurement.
{"formula": "CuMoF6", "space_group": "P-1", "property": "surface energy and band edges", "of": {"face": "(0 1 1)", "termination": "half a plane of Cu, with F at 0.42 Å beneath it as cut"}, "method": {"name": "r²SCAN+U (U = 2.7 eV on Mo) on a slab, with HSE06 for the band edges that are marked so", "program": "dft", "known_error": "Magnets with a gap are untested, and on ten faces of other crystals ionisation energies were on average 0.8 eV too low in r²SCAN and 0.4 eV off in HSE06, and up to 1.7 and 1.1 too low. No slab in those tests had a U."}, "notes": ["The slab was started in the crystal's magnetic order, and no other was tried at the face.", "The band edges are the crystal's own, and leave out the face's states in the gap.", "The moments are sizes, for each element's outermost atoms, however deep those lie. Each is within a sphere whose radius is about 0.4 of its atom's shortest bond, so a change in that bond at the face changes the value by that alone.", "The cut leaves half of one plane on each side, and a face that ends in a whole plane can have very different values.", "The cut breaks 12.3 Cu–F (1.89 to 2.20 Å) bonds per nm², for the two new faces together.", "The slab is bare and stoichiometric. A learned potential (PET-OMat) chose its cut and starting positions, from which r²SCAN+U relaxed it, with its middle held. A reconstruction may have been missed.", "The remaining notes are on the crystal's structure and ground state.", "The gap in r²SCAN+U may be too narrow, but a U on Mo or W can also open a gap in a crystal that is really a metal.", "r²SCAN+U can choose the wrong magnetic order, or give one to a crystal that really has none."], "caution": "Some of these results are doubtful; see the notes after them.", "structure": {"cell": {"a": 4.937, "b": 5.078, "c": 5.443, "alpha": 62.43, "beta": 88.78, "gamma": 61.73}, "sites": [["Cu", "1a", 0, 0, 0], ["Mo", "1f", 0.5, 0, 0.5], ["F", "2i", 0.1234, 0.1227, 0.2601], ["F", "2i", 0.2405, 0.1438, 0.7559], ["F", "2i", 0.4113, 0.4669, 0.2615]], "relaxed_in": "r²SCAN+U (U = 2.7 eV on Mo)", "starting_structure": "a calculated one from the Materials Project", "slab": {"atoms": 80, "thickness_A": 21.0, "surface_cell": {"a": 5.46, "b": 9.06, "gamma": 81.6}}}, "values": {"surface_energy_J_per_m2": 0.5, "ionisation_energy_eV": 7.43, "electron_affinity_eV": 6.46, "ionisation_energy_hse06_eV": 7.77, "electron_affinity_hse06_eV": 5.59, "gap_at_face_eV": 0.65, "filled_surface_states_above_valence_top_eV": 0.32, "tensile_surface_stress_averaged_over_directions_N_per_m": -0.2, "outer_atoms_move_out_from_slab_middle_A": {"Cu": -1.22}, "moment_within_spheres_of_topmost_atoms_μB": {"Cu": 0.7, "Mo": 0.95}, "their_moment_within_spheres_in_the_crystal_μB": {"Cu": 0.75, "Mo": 1.06}}, "ground_state": {"method": "r²SCAN+U", "program": "dft", "energy_above_hull_meV_per_atom": 0, "magnetic_order": "ferrimagnetic"}, "notes_on_the_results": {"notes": ["Relaxing forms new Cu–F bonds of 1.97 Å in place of severed ones.", "It moves Cu atoms by up to 1.4 Å, so the values are of a face that has rearranged, and may no longer end as it was cut.", "In HSE06 the crystal and the slab may have their open shells in different states, so its band edges are less sure.", "In the slab's middle, the orbitals that have a U started from the crystal's own filling. Near its faces they went on from a thinner slab's, which had started from that too. The free atoms were slightly shaken. Some or all of the outer Mo ions ended in another filling than the crystal's. The outer ions' other fillings weren't searched, and one may lie lower."]}, "run_times": {"this_property": ["The learned potential PET-OMat, first guess at the structure, which DFT may not use (8 atoms): 10 s on 4 vCPUs (Intel Xeon).", "The learned potential PET-OMat, screening and relaxations of candidate slabs, 3 runs (at most 96 atoms): from 92 s (1 face) to 6.1 min (16 faces) on 16 vCPUs (AMD EPYC), summing to 10 min.", "r²SCAN+U relaxation in a fixed cell, 8 runs (spin-polarised): from 26 s (8 atoms, 300 k-points, 7 steps) to 10 min (48 atoms, 15 k-points, cell with vacuum, 18 steps) on 16 vCPUs (AMD EPYC), summing to 27 min.", "r²SCAN+U single point, 10 runs (spin-polarised): from 11 s (8 atoms, 324 k-points) to 4.8 min (80 atoms, 24 k-points, cell with vacuum) on 16 vCPUs (AMD EPYC), summing to 11 min.", "r²SCAN+U single point with band energies, 2 runs (spin-polarised, cell with vacuum): 3.1 min (40 atoms, 36 k-points, bands at 38 k-points) and 5.6 min (80 atoms, 24 k-points, bands at 22 k-points) on 16 vCPUs (AMD EPYC).", "r²SCAN+U single point with band energies, 2 runs (8 atoms, bands at 1 k-point, spin-polarised): 19 s (80 k-points) and 28 s (180 k-points) on 4 vCPUs (AMD EPYC).", "HSE06 single point with band energies (8 atoms, 80 k-points, bands at 4 k-points, spin-polarised): 38 s on 16 vCPUs (AMD EPYC).", "HSE06 single point, 2 runs (spin-polarised, cell with vacuum): 19 min (24 atoms, 12 k-points) and 68 min (48 atoms, 6 k-points) on 16 vCPUs (AMD EPYC).", "Together these used 39 vCPU-hours.", "These runs were for 3 cuts of its faces together."]}}